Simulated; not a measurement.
{"formula": "Co5SbO8", "space_group": "C2/c", "property": "a calculation that gave no result", "of": {"calculation": "magnetocrystalline anisotropy", "settings": {"functional": "r2SCAN", "self-consistent": false}}, "method": {"name": "magnetocrystalline anisotropy, for the crystal as relaxed in r²SCAN+U (U = 2.3 eV on Co)", "program": "dft"}, "notes": ["The remaining notes are on the crystal's structure and ground state.", "In our tests on oxides, the gap in r²SCAN with a U missed measured ones by 0.5 eV on average, and was about as often too wide as too narrow.", "r²SCAN+U can choose the wrong magnetic order, or give one to a crystal that really has none."], "structure": {"cell": {"a": 10.343, "b": 5.952, "c": 10.682, "beta": 108.98}, "sites": [["Co", "4a", 0, 0, 0], ["Co", "4b", 0, 0.5, 0], ["Co", "4c", 0.25, 0.25, 0], ["Co", "8f", 0.1812, 0.2502, 0.298], ["Sb", "4e", 0, 0.7499, 0.25], ["O", "8f", 0.1124, 0.2344, 0.1038], ["O", "8f", 0.1146, 0.0181, 0.8719], ["O", "8f", 0.1138, 0.2446, 0.6302], ["O", "8f", 0.1163, 0.4786, 0.8694]], "relaxed_in": "r²SCAN+U (U = 2.3 eV on Co)", "starting_structure": "a calculated one from the Materials Project"}, "ground_state": {"method": "r²SCAN+U", "program": "dft", "energy_above_hull_meV_per_atom": 16, "magnetic_order": "ferrimagnetic", "kind_of_order_is_decided_in_this_method": false}, "notes_on_the_results": {"notes": ["The anisotropy is not settled, since the spins' response to spin–orbit coupling comes out unstable. An unstable response may be the method's fault, or the calculated collinear order may be no minimum."]}, "run_times": {"this_calculation": ["r²SCAN single point with force-theorem magnetic anisotropy, stopped by an error, 3 runs (28 atoms, 64 k-points, spin-polarised): 1.7 to 5.3 min each on 16 vCPUs (AMD EPYC), summing to 11 min."]}}